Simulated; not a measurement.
{"formula": "BaAg8Zn4", "space_group": "I4/mmm", "property": "optical response and colour of a metal", "method": {"name": "r²SCAN", "program": "dft", "known_error": "In our tests on 21 metals, its reflectance near 633 nm missed the measured one by 4 percentage points in the median, but by 19 to 28 in copper, TiN and AuAl₂, and in an earlier test by 38 in VN."}, "notes": ["The spectrum is that of independent particles, without local fields or spin–orbit coupling. The free electrons' damping isn't calculated, but taken as 0.1 eV. The transitions between bands are smeared by 0.1 eV, and their lifetimes, which would smooth peaks and dips, are left out.", "A reflectance is a flat surface's at normal incidence, and the colour is that of its mirror reflection in daylight. They and ε are means over polarisations. The film is free-standing and has that mean ε, and the sunlight is AM1.5G. The sphere is far smaller than the wavelength, and a value for a range is a mean over photon energy.", "r²SCAN puts the filled d bands of Ag too high, so any transitions from them begin too low, in a true metal by some tenths of an eV.", "The lowest plasmon is taken as the first energy at which ε₁ rises through zero with an ε₂ under 2, or under 5 if that zero is sharp. The strongest peak of energy loss can lie far higher."], "structure": {"cell": {"a": 9.538, "c": 5.263}, "sites": [["Ba", "2a", 0, 0, 0], ["Ag", "8i", 0.3522, 0, 0], ["Ag", "8j", 0.2702, 0.5, 0], ["Zn", "8f", 0.25, 0.25, 0.25]], "relaxed_in": "r²SCAN", "starting_structure": "a calculated one from the Alexandria database"}, "values": {"unscreened_plasma_energy_of_free_electrons_eV": 5.64, "least_unscreened_plasma_energy_over_polarisations_eV": 5.37, "polarisation_of_plasmon_and_onset": "none, as they are those of the mean ε", "lowest_plasmon_eV": 7.43, "interband_onset_eV": null, "reflectance_percent": {"450 nm": 73, "550 nm": 78, "633 nm": 79, "650 nm": 79}, "permittivity_at_633_nm": {"ε1": -18, "ε2": 12}, "interband_ε2": {"0.5 eV": 102, "0.75 eV": 51, "1 eV": 35, "1.25 eV": 33, "1.5 eV": 21, "2 eV": 11, "3 eV": 3.8, "5 eV": 4.6}, "plasmonic_quality_−ε1/ε2_at_633_nm": 1.6, "colour_CIELAB": {"L*": 91, "a*": 0, "b*": 4, "C*": 4}, "sunlight_absorbed_by_an_opaque_piece_percent": 21, "daylight_through_a_10_nm_film_percent": 34, "width_of_hyperbolic_range_eV": 0.0, "absorption_of_a_small_sphere_in_water_um2_per_um3": {"400 to 700 nm": 23, "700 to 1350 nm": 2.7}, "mean_interband_ε2_from_800_to_2500_nm": 43}, "ground_state": {"method": "r²SCAN", "program": "dft", "energy_above_hull_meV_per_atom": 27, "magnetic_order": "none"}, "notes_on_the_results": {"notes": ["The free electrons' plasma energy is 5.64 eV (5.8 across c and 5.4 along c). The mean ε₁ first rises through zero at 4.07 eV, but with an ε₂ of 3.9 that is too damped to count as a plasmon. With such a loss a zero counts only if its width is under a fifth of its energy, and this one's width is 2.71 eV. The lowest zero that is sharp, or has little loss, is the plasmon at 7.43 eV. By axis, the lowest plasmons are: none under 8 eV (a zero at 4.02 eV is too damped) across c and 7.37 eV along c.", "Up to 8 eV, the mean ε₂ of the transitions between bands has a local peak of 5.7 at 4.6 eV. It is already over 1 at 0.3 eV, the lowest energy that is looked at, so no onset is given. A clear window, in which it stays under 1 just above the plasmon, is looked for only where the plasmon lies under 5 eV.", "Between 0.5 and 5 eV, a small sphere of it in water absorbs with its most prominent peak at 3.45 eV, where its cross-section for each volume is 126 μm² per μm³ and ε is −3.3 + 2.7i for the polarisation that absorbs most. The sphere's plasmon needs ε₁ near −3.5 and a small ε₂.", "From 4.03 eV to 4.47 eV, ε₁ is negative for one polarisation and positive for another, and that is the widest of several such stretches. But to count as hyperbolic it has to be larger in size than ε₂ in both, and no such range is 0.05 eV wide. Within that stretch it comes nearest at 4.09 eV, where ε is 0.26 + 3.6i across c and −0.33 + 4.7i along c."]}, "run_times": {"this_property": ["r²SCAN single point with independent-particle optics (13 atoms, 256 k-points, 128-point k-mesh for the optics, 183 bands, k·p interpolation between the k-points): 2.6 min on 4 vCPUs (AMD EPYC)."]}}